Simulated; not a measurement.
{"formula": "YbPtP", "space_group": "P-6m2", "property": "relaxed structure and formation energy", "method": {"name": "r²SCAN", "program": "dft", "known_error": "On compounds other than oxides and halides in our tests, it missed measured formation enthalpies by 0.06 eV per atom and volumes by 1.6% on average."}, "notes": ["A learned potential took the relaxation's first steps, and DFT finished it. No distortion of lower symmetry was looked for, except any that an order of spins or orbitals brings, so the crystal may be unstable against one.", "The hull is built from a list of measured and predicted phases of these elements, in the same method. Most of those were relaxed by a learned potential and then loosely by DFT, which in a few left the potential's cell as it was.", "In our tests the cohesive energies of 22 transition metals missed by 0.4 eV per atom on average, and a compound carries its elements' errors in proportion.", "The states at the Fermi level are averaged over about 0.1 eV.", "The formation energy is relative to fcc Yb, fcc Pt and black P (measured enthalpies usually start from red P or else from white P, which lies higher).", "A real form can lie above another if it is made at high pressure or temperature. DFT can also misrank two forms, as r²SCAN puts rutile above anatase, and hcp Co above bcc.", "r²SCAN binds trivalent Yb too weakly, by about 0.6 eV for each Yb atom beyond its usual error, and divalent YbCl₂ by 0.4, in our tests against measurement. It also puts Yb's filled 4f levels too high, which narrows the gap of a compound of divalent Yb or closes it."], "caution": "Some of these results are doubtful; see the notes after them.", "values": {"formation_energy_eV_per_atom": -1.364, "energy_above_hull_meV_per_atom": 12, "cohesive_energy_eV_per_atom": 5.06, "band_gap_eV": 0.0, "states_at_fermi_level_per_eV_per_atom": 1.34, "unenhanced_sommerfeld_coefficient_mJ_per_K2_per_mol_of_atoms": 3.15, "density_g_per_cm3": 11.56, "volume_Å3_per_atom": 19.12, "magnetic_order": "antiferromagnetic", "kind_of_order_is_decided_in_this_method": true, "net_moment_μB_per_formula_unit": 0.0, "formation_energy_with_spin_orbit_eV_per_atom": -1.368, "band_gap_with_spin_orbit_eV": 0.0, "states_at_fermi_level_with_spin_orbit_per_eV_per_atom": null, "dimensions_of_bonding": 3, "is_polar": false, "nearest_neighbours_Å": {"Pt–P": 2.35, "Yb–Pt": 3.08}, "neighbours": {"Yb": "6 Pt at 3.08 Å and 6 P at 3.08 Å [YbP₆ trigonal prism]", "Pt": "3 P at 2.35 Å and 6 Yb at 3.08 Å [PtP₃ trigonal plane]", "P": "3 Pt at 2.35 Å and 6 Yb at 3.08 Å"}, "shortest_distances_of_other_pairs_Å": {"Yb–Yb": 3.99, "Pt–Pt": 3.99}, "lowest_mixture_of_other_formulas": [{"formula": "Yb2Pt4P3", "space_group": "I-4m2", "share_of_atoms": 0.625, "formation_energy_eV_per_atom": -1.122, "structure_is_by_analogy": true}, {"formula": "Yb4P3", "space_group": "I-43d", "share_of_atoms": 0.292, "formation_energy_eV_per_atom": -1.527, "structure_is_by_analogy": true}, {"formula": "YbPt2", "space_group": "Fd-3m", "share_of_atoms": 0.083, "formation_energy_eV_per_atom": -1.124, "structure_is_from": "the Materials Project"}], "energy_above_that_mixture_meV_per_atom": -123}, "structure": {"cell": {"a": 4.072, "c": 3.994}, "sites": [["Yb", "1a", 0, 0, 0], ["Pt", "1d", "1/3", "2/3", 0.5], ["P", "1f", "2/3", "1/3", 0.5]], "relaxed_in": "r²SCAN", "before_relaxation": {"source": "a calculated one from the Materials Project", "space_group": "P-6m2", "cell": {"a": 4.077, "c": 4.096}, "sites": [["Yb", "1a", 0, 0, 0], ["Pt", "1d", "1/3", "2/3", 0.5], ["P", "1f", "2/3", "1/3", 0.5]]}}, "notes_on_the_results": {"notes": ["The values with spin–orbit coupling rest on a further run, with no atom moved and the spins started along c. All the others leave it out. The states vary steeply with energy near the Fermi level, so their average can be far from the density at that level itself.", "Through its 6 P, Yb shares faces with 2 Yb, edges with 6 Yb and 6 Pt, and corners with 12 Yb (Yb–P–Yb 135°) and 6 Pt. Through its 3 P, Pt shares edges with 6 Yb, and corners with 6 Yb and 6 Pt (Pt–P–Pt 120°).", "The crystal lies 12 meV per atom above another structure of this formula, one from OQMD in space group I4_1md. That structure has a formation energy of −1.376 eV per atom and 19.1 Å³ per atom, and is listed with 6 atoms in its primitive cell. On its own mesh of k-points, that structure's gap is zero in r²SCAN.", "The relaxed crystal is itself among the listed phases, one from the Materials Project, and the Materials Project or the COD lists a sample in its space group.", "DFT often gives a metal weak moments that the real one lacks, so this one's may not be real.", "Spin–orbit coupling takes its largest spin moment from 0.34 to 0.12 μB."]}, "run_times": {"relaxation_and_ground_state": ["r²SCAN single point, 9 runs: from 11 s (3 atoms, 6×6×6 k-mesh, spin-polarised) to 4.7 min (6 atoms, 500 k-points, spin-polarised, light settings) on 4 vCPUs, summing to 8.4 min.", "r²SCAN single point, 2 runs (6 atoms, spin-polarised): 85 s (720 k-points) and 2.4 min (2,176 k-points) on 16 vCPUs (AMD EPYC).", "r²SCAN relaxation (3 atoms, 9×9×9 k-mesh, spin-polarised, 7 steps): 2.8 min on 4 vCPUs (Intel Xeon).", "r²SCAN relaxation, 6 runs (spin-polarised): from 54 s (6 atoms, 336 k-points, 4 steps) to 3.9 min (6 atoms, 720 k-points, 6 steps) on 16 vCPUs (AMD EPYC), summing to 11 min.", "r²SCAN single point with band energies (6 atoms, 720 k-points, bands at 312 k-points, spin-polarised): 53 s on 16 vCPUs (AMD EPYC).", "r²SCAN single point with density of states (6 atoms, 160 k-points, 1,280-point k-mesh for the density of states, spin-polarised): 33 s on 16 vCPUs (AMD EPYC).", "r²SCAN+SOC single point with density of states (6 atoms, 160 k-points, 1,280-point k-mesh for the density of states): 2.9 min on 16 vCPUs (AMD EPYC).", "Together these used 5.9 vCPU-hours."]}}